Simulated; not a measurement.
{"formula": "SrCdP2O7", "space_group": "P2_1/c", "property": "Bader charges", "method": {"name": "r²SCAN, with Bader's analysis of the density", "program": "our DFT code", "known_error": "In our tests on over 100 crystals, our DFT code's and VASP's mean charges of an element differed by 0.01 e in the median, and by about 0.3 e at most, in perchlorates, where our DFT code's match a calculation with all the electrons."}, "notes": ["Sites are numbered by element in the order of the structure's list, and are given only where an element's atoms differ by 0.05 e or more.", "A Bader charge is not an oxidation state: in a salt it's usually smaller, and in an alloy it also counts how the atoms share the space.", "Our own script averages the atoms' charges, and gives any maximum of the density on a bond between two like atoms of a non-metal or metalloid to those atoms.", "The remaining notes are on the crystal's structure and ground state.", "The gap in r²SCAN is typically 20 to 30% too narrow, by our tests."], "values": {"mean_charges_e": {"Sr": 1.72, "Cd": 1.42, "P": 3.87, "O": -1.55}, "charges_of_unlike_sites_e": {"O1": -1.54, "O2": -1.53, "O3": -1.58, "O4": -1.55, "O5": -1.61, "O6": -1.53, "O7": -1.54}, "mean_basin_volumes_Å3": {"Sr": 17.1, "Cd": 15.1, "P": 2.8, "O": 15.9}}, "structure": {"cell": {"a": 5.447, "b": 8.568, "c": 14.009, "beta": 112.87}, "sites": [["Sr", "4e", 0.0115, 0.1723, 0.2293], ["Cd", "4e", 0.2824, 0.6419, 0.5953], ["P", "4e", 0.3236, 0.2149, 0.0251], ["P", "4e", 0.4317, 0.0314, 0.6727], ["O", "4e", 0.1307, 0.208, 0.9126], ["O", "4e", 0.219, 0.1172, 0.0932], ["O", "4e", 0.2281, 0.0564, 0.7205], ["O", "4e", 0.3028, 0.6111, 0.7652], ["O", "4e", 0.3162, 0.1065, 0.5582], ["O", "4e", 0.3899, 0.672, 0.4567], ["O", "4e", 0.4848, 0.6382, 0.1572]], "relaxed_in": "r²SCAN", "starting_structure": "a calculated one from the Materials Project"}, "ground_state": {"method": "r²SCAN", "program": "our DFT code", "energy_above_hull_meV_per_atom": 0, "magnetic_order": "none"}, "run_times": {"this_property": ["Our DFT code, r²SCAN single point with Bader charges (44 atoms, 60 k-points): 36 s on 16 vCPUs (AMD EPYC)."]}}